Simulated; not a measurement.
{"formula": "Sr4Nb3MoO12", "space_group": "Im-3m", "property": "band gap", "method": {"name": "HSE06, without phonons or spin–orbit coupling", "program": "dft", "known_error": "In our tests HSE06 and r²SCAN disagreed on which magnets are half-metals, as on Co₂MnSi and Co₂FeSi, and we have no test of one spin's gap against measurement."}, "notes": ["HSE06 exaggerates a metal's splitting of the spins, and can make a half-metal of one that really has no such gap, or no moments.", "The calculation keeps the crystal's symmetry, so it could miss a gap that needs orbitals or charges to order, or atoms to pair.", "Spin–orbit coupling, which is left out, can open a gap in a partly filled 4d or 5d shell.", "An atomic sphere holds only a third to three quarters of a 4d or 5d ion's spin.", "The remaining notes are on the crystal's structure and ground state.", "r²SCAN+U can choose the wrong magnetic order, or give one to a crystal that really has none."], "caution": "Some of these results are doubtful; see the notes after them.", "values": {"band_gap_eV": 0.0, "gap_of_one_spin_eV": 2.09, "sizes_of_the_largest_moments_within_atomic_spheres_μB": {"Mo": 1.38, "Nb": 0.23}}, "structure": {"cell": {"a": 8.084}, "sites": [["Sr", "8c", 0.25, 0.25, 0.25], ["Nb", "6b", 0, 0.5, 0.5], ["Mo", "2a", 0, 0, 0], ["O", "12d", 0.25, 0, 0.5], ["O", "12e", 0.2557, 0, 0]], "relaxed_in": "r²SCAN+U (U = 2.7 eV on Mo)", "starting_structure": "a calculated one from the Alexandria database"}, "ground_state": {"method": "r²SCAN+U", "program": "dft", "energy_above_hull_meV_per_atom": 63, "band_gap_eV": 0.0, "magnetic_order": "ferromagnetic"}, "notes_on_the_results": {"notes": ["Those differ slightly, which adds to the error of any difference between the runs, and can by itself fail a check.", "It is a half-metal in HSE06: the majority spin has a gap of 2.09 eV, with the Fermi level about 1.4 eV above the gap's lower edge.", "In r²SCAN+U it is a half-metal too.", "The remaining notes are on the crystal's structure and ground state.", "The lowest calculated mixture of competing phases rests on the fitted energy of Mo, with which that metal's compounds are usually off by 0.1 eV for each of its atoms, and seldom by over 0.3. Alloys and other metal-rich compounds of Mo are left out in r²SCAN+U, and one of them might lower the mixture.", "The ground state's Fermi level lies about 1.0 eV above a gap of about 0.7 eV, with 2 electrons between them for every 20 atoms.", "The crystal comes out as a metal with its U, which suits insulators: a U favours moments, and an order of charges or orbitals that would open a gap can be missed."]}, "run_times": {"this_property": ["HSE06 single point with band energies (20 atoms, 4×4×4 k-mesh, bands at 4 k-points, spin-polarised): 61 s on 16 vCPUs (AMD EPYC).", "HSE06 single point with band energies (20 atoms, 4×4×4 k-mesh, bands at 4 k-points, spin-polarised): 81 s on 32 vCPUs (AMD EPYC).", "PBEsol+U single point (20 atoms, 2×2×2 k-mesh, spin-polarised): 7 s on 4 vCPUs (AMD EPYC).", "PBEsol+U search for the lowest filling of the orbitals (20 atoms, 2×2×2 k-mesh, spin-polarised, light settings): 2.8 min on 4 vCPUs (AMD EPYC).", "PBEsol+U single point (20 atoms, 2×2×2 k-mesh, spin-polarised): 8 s on 4 vCPUs (AMD EPYC).", "Together these used 72 vCPU-minutes."]}}